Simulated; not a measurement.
{"property": "adsorption energy", "adsorbate": "Ta(NMe2)5", "adsorbate_name": "pentakis(dimethylamido)tantalum", "adsorbate_formula": "C10H30N5Ta", "surface": "bare NiAl(110)", "series": ["Adsorption of compounds of Ta on bare NiAl(110), changing the ligands", "Adsorption of Ta(NMe2)5 on bare silicides and aluminides, changing the compound"], "definition": "The energy of the slab with one adsorbate, less those of the relaxed clean slab and the free adsorbate, so that a negative one means binding. It has no zero-point, thermal or spin–orbit term.", "method": "Plane-wave PAW DFT, with a dipole correction and Gaussian smearing of 0.2 eV, extrapolated to none. r²SCAN+rVV10 relaxed the slabs at a cutoff of 570 eV with a shifted 2×2 mesh, and their energies are single points with a Γ-centred 3×3 mesh. rev-vdW-DF2 and vdW-DF2 each relaxed the lowest structure and its references again, with no search of its own (so a looser form may be lower in it) and with the slab scaled to its own lattice, at 510 eV (570 for vdW-DF2). The free adsorbate is in a box, at Γ with 0.01 eV of smearing, relaxed from a conformer that the learned potential OrbMol chose. The DFT code's cutoffs are the middle of a smooth edge, and its single points have its search for lower electronic states. The slab's runs have no spin.", "slab": "The slab was cut from the bulk crystal, with 4 atomic layers. The lowest 2 are held at the bulk's places. Its cell has 32 Ni and 32 Al, and one adsorbate on one side, which is 1.08 per nm².", "search": "The learned potential PET-MAD with D3 and another learned potential proposed poses from 240 starts and 48 further moves. DFT took a few steps in 10 trials, and went on to relax 4. The search was for the whole molecule, and didn't look for its reactions, whose products may lie much lower. Starts were put in contact, so a barrier may lie between the gas and a structure here.", "known_errors": "Against 16 measured energies of NH₃ and small organic molecules on Cu, Ag, Au and Pt, r²SCAN+rVV10 failed our check. It missed them by 0.22 eV on average (31% of their mean), always binding too strongly, and changes between like cases by 0.22 eV (42%). The other methods' errors in the energies were 11% in rev-vdW-DF2, 34% in vdW-DF2 and 55% in RPBE (4 cases). None of those adsorbates had Ta. Against the RPA on its own structures, on Cu, Ru, Mo and TiN, r²SCAN+rVV10 bound molecules more strongly by 0.42 eV on average (44%, in 38 cases), and atoms and radicals by 0.45 eV (12%, in 17). rev-vdW-DF2 did so by 21% and 13%. In 70 random cases, two searches that were at least as thorough as this one differed by over 0.05 eV in five (by up to 1.2 eV, or about 50%), and in a sixth only one of them found a minimum with the molecule whole. So a lower structure is missed in a few per cent or more. In 25 cases, 1.3 to 2 times the area moved the energy by 0.02 eV on average (1%), and 0.19 at most. On ten metallic faces two more held layers moved CO's and O's energies by 0.06 eV on average (2%), and by 0.13 at most.", "adsorption_energy_eV": {"r²SCAN+rVV10": -1.0, "rev-vdW-DF2": -0.93, "vdW-DF2": -0.86}, "agreement": "The 3 functionals agree on the sign. They span 0.14 eV, or 14% of r²SCAN+rVV10's value.", "log10_of_the_desorption_rate_per_s": {"about": "Only an estimate, which takes the binding energy for the barrier. Its prefactor of 1e16 per second is assumed, and could be off by two or three powers of ten. Each 0.1 eV of error in the energy is about another, and r²SCAN+rVV10 mostly binds too strongly, so the true rate is probably higher, and may lie outside the range. A reaction may come first.", "150 °C": {"r²SCAN+rVV10": 4, "range_over_the_functionals": [4, 6]}, "300 °C": {"r²SCAN+rVV10": 7, "range_over_the_functionals": [7, 8]}}, "in_r²SCAN+rVV10": {"geometry": {"about": "A bond here is a distance within 0.4 Å of the sum of two covalent radii, or 0.3 Å with H.", "binding": "No atom of it is within bonding distance of the surface, and it has no ordinary hydrogen bond.", "pair_that_comes_nearest_to_a_bond_ang": {"adsorbate H to surface Ni": 2.75}, "height_of_its_lowest_C_over_the_outermost_Al_and_Ni_ang": 3.5, "its_most_changed_bonds_free_and_adsorbed_ang": {"Ta–N": [[2.026, 2.046], [2.027, 2.046], [1.985, 1.972], [2.042, 2.045]]}, "largest_move_in_the_slab_but_for_H_ang": {"Al": 0.02}, "shortest_distance_to_its_periodic_images_ang": 2.39}, "parts_of_the_energy_eV": {"straining_the_slab": 0.01, "straining_the_adsorbate": 0.07, "between_its_periodic_images_without_the_slab": -0.14, "joining_the_two_in_those_shapes": -0.94}, "rVV10's_term_within_the_whole_eV": -0.78, "bader_charges_e": {"net_on_the_adsorbate's_atoms": -0.03}, "dipole_of_the_free_adsorbate_debye": 0.68, "work_function_clean_and_covered_eV": [4.87, 3.93], "d_band_centre_of_the_clean_site_from_the_fermi_level_eV": {"Ni": -1.65}, "other_relaxed_structures": [{"binding": "1 of its N is bonded to 1 Al of the surface.", "closest_bonds": ["adsorbate N (which had bonds to 2 C and 1 Ta) to surface Al, 2.13 Å"], "energy_from_the_same_zero_eV": -0.8}], "structure": {"about": "In Å, from the slab's nearest atom, with z along the outward normal.", "cell_ang": [[11.43, 0.0, 0.0], [-5.715, 8.082, 0.0], [0.0, 0.0, 30.0]], "adsorbate": ["Ta -2.84 -2.02 5.06", "C -1.30 0.66 4.70", "N -1.35 -0.77 4.43", "C -0.20 -1.10 3.62", "H -1.26 1.25 3.77", "H -2.17 0.98 5.28", "H -0.39 0.90 5.26", "H -0.19 -2.16 3.34", "H 0.75 -0.88 4.15", "H -0.18 -0.51 2.69", "C -5.29 -0.27 5.55", "N -4.11 -0.45 4.72", "C -4.17 0.44 3.58", "H -5.35 0.76 5.93", "H -5.28 -0.95 6.40", "H -6.22 -0.46 4.98", "H -3.30 0.31 2.94", "H -4.22 1.50 3.89", "H -5.06 0.25 2.96", "C -1.52 -4.47 3.59", "N -1.58 -3.58 4.73", "C -0.40 -3.76 5.56", "H -2.39 -4.35 2.95", "H -1.46 -5.53 3.91", "H -0.62 -4.29 2.97", "H -0.34 -4.79 5.94", "H -0.41 -3.08 6.41", "H 0.53 -3.58 4.99", "C -2.27 -0.95 7.84", "N -2.85 -2.01 7.04", "C -3.43 -3.06 7.85", "H -1.82 -0.19 7.21", "H -1.49 -1.35 8.51", "H -3.03 -0.48 8.47", "H -4.21 -2.66 8.51", "H -3.88 -3.83 7.22", "H -2.67 -3.54 8.48", "C -4.39 -4.69 4.71", "N -4.34 -3.26 4.44", "C -5.49 -2.93 3.62", "H -3.52 -5.01 5.29", "H -5.30 -4.93 5.27", "H -4.42 -5.28 3.78", "H -5.51 -3.54 2.70", "H -6.43 -3.15 4.15", "H -5.49 -1.88 3.33"], "nearest_atoms_of_the_slab": ["Ni 0.00 0.00 0.00", "Ni -5.71 -4.03 0.00", "Ni -2.85 0.01 -0.01", "Ni -2.86 -4.04 -0.01", "Ni -5.71 0.00 -0.01", "Ni 0.00 -4.04 -0.01", "Al -1.44 -2.02 0.17", "Al -4.27 -2.01 0.17", "Al 1.44 -2.02 0.17", "Al -7.15 -2.01 0.17", "Al -4.28 2.03 0.17", "Al -1.43 -6.06 0.17", "Al -1.43 2.03 0.18", "Al -4.28 -6.06 0.18"]}}, "as_the_other_functionals_relaxed_it": {"rev-vdW-DF2": {"lattice_longer_by_percent": 0.8, "distance_from_its_H_to_Ni_ang": 2.84}, "vdW-DF2": {"lattice_longer_by_percent": 2.8, "distance_from_its_H_to_Ni_ang": 3.06}}, "orbital_levels_from_the_vacuum_eV": {"about": "An empty level within 1.2 eV of the vacuum is left out.", "r²SCAN+rVV10": {"free_adsorbate": {"highest_filled": -4.47}}}, "runs_below": "They are those on the slab with its adsorbate, and any that ran out of memory. The references' had like inputs, and are left out with their warnings. The first steps were stopped after six on purpose, which the DFT code can call a failure.", "run_times": ["run in the DFT code that needed more memory: 96 s on 8 vCPUs (AMD EPYC).", "relaxations with a learned potential, and not DFT (110 atoms): 51 s on one shared H100.", "search for poses with the learned potential PET-MAD-S 1.6.0 and D3 (110 atoms): 979 s on 16 vCPUs (Intel Xeon).", "r²SCAN+rVV10 first steps from several poses in the DFT code, 3 runs (110 atoms): 793 to 1,067 s each on 8 vCPUs (AMD EPYC, Intel Xeon).", "r²SCAN+rVV10 relaxation, 4 runs (110 atoms): 155 to 556 s each on 8 vCPUs (AMD EPYC, Intel Xeon).", "r²SCAN+rVV10 single point, 5 runs (110 atoms): 293 to 799 s each on 8 vCPUs (AMD EPYC, Intel Xeon).", "rev-vdW-DF2 relaxation (110 atoms): 504 s on 8 vCPUs (AMD EPYC).", "rev-vdW-DF2 single point (110 atoms): 100 s on 8 vCPUs (AMD EPYC).", "vdW-DF2 relaxation (110 atoms): 395 s on 8 vCPUs (AMD EPYC).", "vdW-DF2 single point (110 atoms): 143 s on 8 vCPUs (Intel Xeon)."]}